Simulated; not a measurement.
{"formula": "Rb2MoAs2O9", "space_group": "P-1", "property": "electronic permittivity and Born charges", "method": {"name": "HSE06 perturbation theory, with the ions held, on the structure from r²SCAN", "program": "dft", "known_error": "In our tests of HSE06 on 19 crystals without moments, the electronic permittivity was typically 2% from the measured one, and at worst 35% too low."}, "notes": ["The indices and the reflectance, at normal incidence, hold well below the gap and above the vibrations, and the polarisability is by Clausius and Mossotti's relation. A single permittivity is a mean over directions, and the single index and the reflectance follow from the mean electronic permittivity. The principal indices are listed lowest first, and the birefringence is their spread.", "Tensors have x along a and y in the plane of a and b, and a Born tensor is that of the atom at its site's listed position, with a row for each direction of the field. An element's sites are numbered in the structure's order.", "The structure's stability wasn't tested in HSE06.", "The remaining notes are on the crystal's structure and ground state.", "In a wide-gap oxide of Ti, V, Nb, Ta, Mo or W, the gap in r²SCAN is typically 0 to 15% below the measured edge of absorption, by our tests."], "values": {"electronic_permittivity": 2.77, "refractive_index": 1.66, "principal_refractive_indices": [1.602, 1.662, 1.724], "birefringence": 0.122, "reflectance_below_the_gap": 0.062, "electronic_polarisability_Å3_per_formula_unit": 21.1, "electronic_permittivity_tensor": [[2.61, 0.03, 0.11], [0.03, 2.76, -0.05], [0.11, -0.05, 2.93]], "born_charges_e": [{"site": "Rb1", "mean": 1.29, "tensor": [[1.66, 0.05, -0.01], [0.01, 1.0, -0.12], [-0.01, -0.02, 1.23]]}, {"site": "Rb2", "mean": 1.33, "tensor": [[1.48, -0.02, -0.12], [-0.05, 1.37, 0.15], [-0.14, 0.03, 1.15]]}, {"site": "Mo", "mean": 5.22, "tensor": [[3.98, 0.05, 0.59], [0.18, 5.18, -0.71], [0.98, -0.23, 6.52]]}, {"site": "As1", "mean": 3.59, "tensor": [[2.82, 0.62, 0.43], [0.19, 3.78, 0.63], [0.73, -0.47, 4.16]]}, {"site": "As2", "mean": 3.63, "tensor": [[2.59, -0.34, 0.69], [0.11, 3.9, 0.1], [-0.09, 0.76, 4.4]]}, {"site": "O1", "mean": -1.41, "tensor": [[-1.66, -0.31, 0.15], [-0.21, -1.26, -0.03], [0.06, 0.1, -1.32]]}, {"site": "O2", "mean": -1.4, "tensor": [[-1.72, 0.12, -0.06], [0.1, -1.15, -0.08], [0.06, -0.16, -1.33]]}, {"site": "O3", "mean": -1.37, "tensor": [[-1.22, -0.67, 0.32], [-0.77, -1.59, 0.52], [0.37, 0.53, -1.31]]}, {"site": "O4", "mean": -1.27, "tensor": [[-1.14, 0.67, -0.18], [0.72, -1.76, 0.24], [-0.36, 0.39, -0.9]]}, {"site": "O5", "mean": -1.86, "tensor": [[-1.56, -0.72, 0.24], [-0.86, -2.5, 0.74], [0.32, 0.76, -1.53]]}, {"site": "O6", "mean": -1.92, "tensor": [[-1.71, 0.99, -0.37], [1.06, -2.5, 0.51], [-0.35, 0.43, -1.54]]}, {"site": "O7", "mean": -1.87, "tensor": [[-0.98, -0.37, -0.34], [-0.4, -2.38, -1.32], [-0.25, -1.17, -2.26]]}, {"site": "O8", "mean": -1.99, "tensor": [[-1.49, -0.03, -0.94], [-0.07, -1.09, -0.28], [-1.07, -0.25, -3.39]]}, {"site": "O9", "mean": -1.97, "tensor": [[-1.05, -0.05, -0.38], [-0.02, -0.99, -0.35], [-0.25, -0.7, -3.86]]}]}, "structure": {"cell": {"a": 7.638, "b": 7.589, "c": 9.003, "alpha": 70.05, "beta": 76.91, "gamma": 88.49}, "sites": [["Rb", "2i", 0.0723, 0.2618, 0.1588], ["Rb", "2i", 0.1888, 0.3249, 0.6252], ["Mo", "2i", 0.4286, 0.7295, 0.7511], ["As", "2i", 0.314, 0.8506, 0.4028], ["As", "2i", 0.329, 0.6694, 0.1383], ["O", "2i", 0.1114, 0.7488, 0.4788], ["O", "2i", 0.1228, 0.7109, 0.1175], ["O", "2i", 0.2734, 0.5417, 0.8378], ["O", "2i", 0.2941, 0.9166, 0.7273], ["O", "2i", 0.3292, 0.0838, 0.3535], ["O", "2i", 0.3486, 0.4492, 0.2611], ["O", "2i", 0.419, 0.8185, 0.2182], ["O", "2i", 0.4578, 0.7379, 0.5219], ["O", "2i", 0.4862, 0.7215, 0.9582]], "relaxed_in": "r²SCAN", "starting_structure": "a calculated one from the Materials Project"}, "ground_state": {"method": "r²SCAN", "program": "dft", "energy_above_hull_meV_per_atom": 0, "magnetic_order": "none"}, "run_times": {"this_property": ["HSE06 single point (28 atoms, 8 k-points): 22 s on 16 vCPUs (AMD EPYC).", "HSE06 DFPT permittivity and Born charges with their ground state (28 atoms, 8 k-points, further k-points of its own for the field's response): 2.4 min on 16 vCPUs (AMD EPYC).", "Together these used 45 vCPU-minutes."]}}